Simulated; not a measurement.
{"formula": "Lu2Zr2O7", "space_group": "C2/m", "property": "dielectric response", "method": {"name": "r²SCAN perturbation theory, at 0 K", "program": "dft", "known_error": "In our tests against measurements, in r²SCAN, electronic permittivities under 5, in transition metals' compounds, were typically 10% off (4 crystals), and static ones under 20 were 4% off (85, mostly measured at room temperature)."}, "notes": ["The indices and the reflectance, at normal incidence, hold well below the gap and above the vibrations, and the polarisability is by Clausius and Mossotti's relation. A single permittivity is a mean over directions, and the single index and the reflectance follow from the mean electronic permittivity. The principal indices are listed lowest first, and the birefringence is their spread.", "Tensors have x along a and y in the plane of a and b, and a Born tensor is that of the atom at its site's listed position, with a row for each direction of the field. An element's sites are numbered in the structure's order.", "The listed frequencies are harmonic, at Γ and transverse, with each degenerate set given once. Stability away from Γ wasn't calculated.", "The remaining notes are on the crystal's structure and ground state.", "The gap in r²SCAN is typically 20 to 30% too narrow, by our tests."], "values": {"static_permittivity": 11.0, "electronic_permittivity": 3.6, "ionic_permittivity": 7.37, "refractive_index": 1.9, "principal_refractive_indices": [1.878, 1.883, 1.933], "birefringence": 0.055, "reflectance_below_the_gap": 0.096, "electronic_polarisability_Å3_per_formula_unit": 19.2, "static_permittivity_tensor": [[11.9, 0, -1.3], [0, 9.65, 0], [-1.3, 0, 11.3]], "electronic_permittivity_tensor": [[3.73, 0, -0.04], [0, 3.54, 0], [-0.04, 0, 3.54]], "born_charges_e": [{"site": "Lu", "mean": 3.69, "tensor": [[3.85, 0, 0.04], [0, 3.64, 0], [0.1, 0, 3.59]]}, {"site": "Zr", "mean": 4.61, "tensor": [[5.32, 0, -0.36], [0, 4.2, 0], [-0.41, 0, 4.31]]}, {"site": "O1", "mean": -2.58, "tensor": [[-5.2, 0, 1.24], [0, -1.05, 0], [1.51, 0, -1.49]]}, {"site": "O2", "mean": -2.43, "tensor": [[-2.3, 0, -0.59], [0, -1.91, 0], [-0.46, 0, -3.07]]}, {"site": "O3", "mean": -2.29, "tensor": [[-2.13, 0.28, 0.14], [0.41, -2.7, 1.29], [0, 1.24, -2.04]]}], "infrared_active_frequencies_cm-1": [100, 109, 138, 196, 215, 221, 248, 324, 331, 367, 488, 504, 622, 622, 855], "permittivity_that_each_adds": [0.88, 0.63, 0.07, 0.13, 0.08, 0.03, 0.94, 0.39, 1.76, 0.29, 0.45, 0.88, 0.4, 0.28, 0.16], "other_optical_frequencies_cm-1": [63, 114, 138, 142, 219, 278, 290, 332, 337, 344, 404, 451, 587, 667, 764], "highest_polar_longitudinal_frequency_cm-1": 936}, "structure": {"cell": {"a": 6.856, "b": 9.274, "c": 5.538, "beta": 100}, "sites": [["Lu", "4g", 0, 0.3102, 0], ["Zr", "4i", 0.2572, 0, 0.3993], ["O", "2c", 0, 0, 0.5], ["O", "4i", 0.4422, 0, 0.7356], ["O", "8j", 0.2323, 0.1775, 0.1991]], "relaxed_in": "r²SCAN", "starting_structure": "a calculated one from the Alexandria database"}, "ground_state": {"method": "r²SCAN", "program": "dft", "energy_above_hull_meV_per_atom": 133, "magnetic_order": "none"}, "notes_on_the_results": {"notes": ["Of the 7.37 that the ions add to the mean permittivity, 1.76 comes from the vibration at 331 cm⁻¹ (kinetic energy 79% O and 11% Zr), 0.94 from that at 248 cm⁻¹ (57% O, 29% Lu and 14% Zr) and 0.88 from that at 100 cm⁻¹ (77% O and 14% Lu). The polar vibrations' mean frequency, weighted by what each adds and taken over inverse squares, is 195 cm⁻¹.", "The lowest optical vibration's kinetic energy is 52% O and 42% Zr, and the highest one's 98% O.", "The structure's symmetry forbids piezoelectricity.", "The remaining notes are on the crystal's structure and ground state.", "Another structure of this formula, one built by analogy with a form of Gd₂Zr₂O₇, in space group Fd-3m, lies 26 meV per atom below the crystal."]}, "run_times": {"this_property": ["r²SCAN DFPT Γ-point phonons, permittivity and Born charges with their ground state (11 atoms, 60 k-points, further k-points of its own for the field's response): 44 s on 4 vCPUs (AMD EPYC 9R45)."]}}